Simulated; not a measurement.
{"formula": "Ru2Rh", "space_group": "Cmcm", "property": "optical response and colour of a metal", "method": {"name": "r²SCAN", "program": "dft", "known_error": "In our tests on 21 metals, its reflectance near 633 nm missed the measured one by 4 percentage points in the median, but by 19 to 28 in copper, TiN and AuAl₂, and in an earlier test by 38 in VN."}, "notes": ["The spectrum is that of independent particles, without local fields or spin–orbit coupling. The free electrons' damping isn't calculated, but taken as 0.1 eV. The transitions between bands are smeared by 0.1 eV, and their lifetimes, which would smooth peaks and dips, are left out.", "A reflectance is a flat surface's at normal incidence, and the colour is that of its mirror reflection in daylight. They and ε are means over polarisations. The film is free-standing and has that mean ε, and the sunlight is AM1.5G. The sphere is far smaller than the wavelength, and a value for a range is a mean over photon energy. The dip is the lowest clear local minimum from 390 to 750 nm, and its place is only rough.", "The lowest plasmon is taken as the first energy at which ε₁ rises through zero with an ε₂ under 2, or under 5 if that zero is sharp. The strongest peak of energy loss can lie far higher. Over 8 eV ε₁ often grazes zero, so the plasmon can be many eV wide, and another zero could have counted. Its energy hasn't been tested against measurement."], "structure": {"cell": {"a": 2.702, "b": 14.081, "c": 4.277}, "sites": [["Ru", "4c", 0, 0.1141, 0.25], ["Ru", "4c", 0, 0.776, 0.25], ["Rh", "4c", 0, 0.4442, 0.25]], "relaxed_in": "r²SCAN", "starting_structure": "a calculated one from the Alexandria database"}, "values": {"unscreened_plasma_energy_of_free_electrons_eV": 6.75, "least_unscreened_plasma_energy_over_polarisations_eV": 4.92, "polarisation_of_plasmon_and_onset": "along c", "lowest_plasmon_eV": 10.1, "interband_onset_eV": null, "reflectance_percent": {"450 nm": 73, "550 nm": 73, "633 nm": 71, "650 nm": 71}, "permittivity_at_633_nm": {"ε1": -9.6, "ε2": 51}, "dip_in_reflectance": {"wavelength_nm": 740, "reflectance_percent": 71}, "interband_ε2": {"0.5 eV": 166, "0.75 eV": 107, "1 eV": 77, "1.25 eV": 60, "1.5 eV": 52, "2 eV": 51, "3 eV": 32, "5 eV": 7.5}, "plasmonic_quality_−ε1/ε2_at_633_nm": 0.19, "colour_CIELAB": {"L*": 88, "a*": -1, "b*": -1, "C*": 2}, "sunlight_absorbed_by_an_opaque_piece_percent": 25, "daylight_through_a_10_nm_film_percent": 6, "width_of_hyperbolic_range_eV": 0.0, "absorption_of_a_small_sphere_in_water_um2_per_um3": {"400 to 700 nm": 5.6, "700 to 1350 nm": 2.2}, "mean_interband_ε2_from_800_to_2500_nm": 87}, "ground_state": {"method": "r²SCAN", "program": "dft", "energy_above_hull_meV_per_atom": 7, "magnetic_order": "none"}, "notes_on_the_results": {"notes": ["The free electrons' plasma energy is 6.75 eV (7.5 along a, 4.9 along b and 7.5 along c). The plasmon is given for light polarised along c, where the crystal conducts best. With the transitions between bands, the lowest plasmon lies at 10.10 eV, where that polarisation's ε₁ rises through zero and ε₂, with the free electrons' part, is 0.84.", "For light polarised along c, the ε₂ of the transitions between bands is already over 1 at 0.3 eV, the lowest energy that is looked at, so no onset is given. A clear window, in which it stays under 1 just above the plasmon, is looked for only where the plasmon lies under 5 eV.", "At 633 nm, by axis, ε is −3.0 + 54i along a, 0.37 + 54i along b and −26 + 46i along c. Depending on the polarisation, it reflects 69% along a, 68% along b and 76% along c, a contrast of 8 points.", "The absorption of a small sphere of it in water has no strong, clear peak between 0.5 and 5 eV, but rises to 34 μm² per μm³ by 5 eV. The sphere's plasmon needs ε₁ near −3.5 and a small ε₂.", "From 1.61 eV to 2.00 eV, ε₁ is negative for one polarisation and positive for another. But to count as hyperbolic it has to be larger in size than ε₂ in both, and no such range is 0.05 eV wide. Within that stretch it comes nearest at 1.72 eV, where ε is 1.8 + 53i along a, 0.21 + 53i along b and −28 + 52i along c.", "The remaining notes are on the crystal's structure and ground state.", "The crystal lies 7 meV per atom above another structure of this formula, one from Alexandria in space group Cmcm too but with its atoms arranged differently."]}, "run_times": {"this_property": ["r²SCAN single point with independent-particle optics (6 atoms, 800 k-points, 400-point k-mesh for the optics, 108 bands, k·p interpolation between the k-points): 48 s on 4 vCPUs (AMD EPYC)."]}}